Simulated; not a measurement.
{"formula": "CuTa2O6", "space_group": "C2/m", "property": "effective masses", "method": {"name": "r²SCAN without spin–orbit coupling or phonons, as the bare bands' conductivity masses, averaged over each edge's carriers at 300 K", "program": "The DFT code and BoltzTraP2 26.3.1"}, "notes": ["A carrier's mass is the harmonic mean over directions.", "The distance to the next band is the least at one k-point, among the states within 0.1 eV of the edge.", "The moments are held in their order, which a real crystal may have lost at 300 K. Another order, even of nearly the same energy, can halve or double a heavy mass.", "Values are capped at 50 mₑ. A heavier mass is only rough, and the interpolation's noise can make it far too light.", "The remaining notes are on the crystal's structure and ground state.", "r²SCAN can choose the wrong magnetic order, or give one to a crystal that really has none."], "caution": "Some of these results are doubtful; see the notes after them.", "values": {"electron_mass_mₑ": 5.4, "electron_masses_by_direction_mₑ": {"at 19° from the normal to the ab plane": 2.7, "along b": 6.5, "at 19° from a": 31}, "electron_density_of_states_mass_mₑ": 5.7, "effective_density_of_conduction_states_at_300_K_per_cm3": 3.4e+20, "distance_to_the_next_conduction_band_of_its_spin_eV": 2.7, "hole_mass_mₑ": 13, "hole_masses_by_direction_mₑ": {"along b": 6.6, "at 24° from [101]": 15, "at 2° from [10−1]": "over 50"}, "hole_density_of_states_mass_mₑ": 14, "effective_density_of_valence_states_at_300_K_per_cm3": 1.3e+21, "distance_to_the_next_valence_band_of_its_spin_eV": 0.37}, "structure": {"cell": {"a": 9.785, "b": 3.788, "c": 6.379, "beta": 113.74}, "sites": [["Cu", "2a", 0, 0, 0], ["Ta", "4i", 0.1834, 0, 0.6498], ["O", "4i", 0.0108, 0, 0.7111], ["O", "4i", 0.3035, 0, 0.4293], ["O", "4i", 0.3451, 0, 0.9163]], "relaxed_in": "r²SCAN", "starting_structure": "a calculated one from the Open Quantum Materials Database"}, "ground_state": {"method": "r²SCAN", "program": "dft", "energy_above_hull_meV_per_atom": 86, "magnetic_order": "antiferromagnetic"}, "notes_on_the_results": {"notes": ["Holes: 6.58 mₑ along b, 14.8 at 24° from [101] and 62 at 2° from [10−1], with a harmonic mean of 12.7. Their density-of-states mass, with all bands and valleys, is 14.1 mₑ. At the edge's own wavevector, the next band of its spin lies 0.46 eV lower. Among the states within 0.1 eV of the edge, that vertical distance falls to about 0.37 eV.", "The gap of these bands, 1.24 eV, is well under HSE06's, 3.72, but HSE06 can overstate the gaps of such compounds, so either may be the nearer.", "The magnetic cell is twice as large as the crystal's primitive cell. That folds the bands, so the next band can be the same one, brought from another wavevector.", "The remaining notes are on the crystal's structure and ground state.", "Another structure of this formula, one from OQMD in space group Pmmm, lies 83 meV per atom below the crystal.", "Another structure of this formula, one from the Materials Project in space group P4_2/mnm, lies 45 meV per atom below the crystal.", "Without a U, the gap in r²SCAN of a compound with moments on an open d shell can be several times too narrow."], "on_the_method": {"known_error": "We have no test on magnets or on bands as narrow as its electrons' and holes', whose masses depend strongly on the functional, and whose real carriers often hop as small polarons."}}, "run_times": {"this_property": ["r²SCAN single point with band energies, 5 runs (18 atoms, 200 k-points, spin-polarised): from 19 s (bands at 1 k-point) to 48 s (bands at 320 k-points) on 16 vCPUs (AMD EPYC), summing to 2.9 min.", "BoltzTraP2, band interpolation and Boltzmann transport (18 atoms, 6 bands, 338 irreducible k-points): 6 s on 4 vCPUs (AMD EPYC).", "Together these used 47 vCPU-minutes."]}}